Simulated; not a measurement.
{"formula": "SrAgF4", "space_group": "I4/mcm", "property": "relaxed structure and formation energy", "method": {"name": "r²SCAN", "program": "dft", "known_error": "On oxides and halides in our tests, it missed measured formation enthalpies by 0.07 eV per atom and volumes by 1% on average. Its competing phases and elements may have used any of our builds. Put on one zero, their energies agreed within 0.13 meV per atom in nine of ten, but about one magnetic run in fifty ended in another state."}, "notes": ["A learned potential took the relaxation's first steps, and DFT finished it. No distortion of lower symmetry was looked for, except any that an order of spins or orbitals brings, so the crystal may be unstable against one.", "The hull is built from a list of measured and predicted phases of these elements, in the same method. Most of those were relaxed by a learned potential and then loosely by DFT, which in a few left the potential's cell as it was.", "In our tests the cohesive energies of 22 transition metals missed by 0.4 eV per atom on average, and a compound carries its elements' errors in proportion.", "The formation energy is relative to fcc Ag, fcc Sr (ferromagnetic in r²SCAN, unlike the real metal; the moments lower that metal by about 8 meV per Sr atom) and F₂ molecules.", "Our list of phases has no other structure of this formula, so none was compared.", "Its gap is called direct or indirect in the zone of the magnetic cell, which is twice as large as the crystal's primitive cell and folds its bands.", "r²SCAN can choose the wrong magnetic order, or give one to a crystal that really has none."], "caution": "Some of these results are doubtful; see the notes after them.", "values": {"formation_energy_eV_per_atom": -2.8, "energy_above_hull_meV_per_atom": 0, "cohesive_energy_eV_per_atom": 4.16, "band_gap_eV": 1.39, "gap_is_direct": false, "least_direct_gap_eV": 1.44, "density_g_per_cm3": 4.89, "volume_Å3_per_atom": 15.37, "magnetic_order": "antiferromagnetic", "kind_of_order_is_decided_in_this_method": true, "net_moment_μB_per_formula_unit": 0.0, "dimensions_of_bonding": 3, "is_polar": false, "nearest_neighbours_Å": {"Ag–F": 2.09, "Sr–F": 2.49}, "neighbours": {"Ag": "4 F at 2.09 Å [AgF₄ square, angles 87 to 93°]", "Sr": "8 F at 2.49 Å", "F": "1 Ag at 2.09 Å and 2 Sr at 2.49 Å"}, "lowest_mixture_of_other_formulas": [{"formula": "Sr2AgF6", "space_group": "Cmce", "share_of_atoms": 0.75, "formation_energy_eV_per_atom": -3.277, "structure_is_by_analogy": true}, {"formula": "AgF2", "space_group": "Pbca", "share_of_atoms": 0.25, "formation_energy_eV_per_atom": -1.328, "structure_is_from": "the Materials Project"}], "energy_above_that_mixture_meV_per_atom": -10}, "structure": {"cell": {"a": 5.756, "c": 11.136}, "sites": [["Ag", "4d", 0, 0.5, 0], ["Sr", "4a", 0, 0, 0.25], ["F", "16l", 0.1873, 0.6873, 0.129]], "relaxed_in": "r²SCAN", "before_relaxation": {"source": "a calculated one, made by putting other elements into a structure from the Materials Project or the Crystallography Open Database and relaxing it with the learned potential PET-OMat", "space_group": "I4/mcm", "cell": {"a": 5.869, "c": 11.265}, "sites": [["Ag", "4d", 0, 0.5, 0], ["Sr", "4a", 0, 0, 0.25], ["F", "16l", 0.1846, 0.6846, 0.1305]]}}, "notes_on_the_results": {"notes": ["Through its 4 F, Ag shares corners with 8 Sr. Through its 8 F, Sr shares edges with 4 Sr, and corners with 8 Ag.", "The relaxed crystal is itself among the listed phases, one built by analogy with a form of SrCuF₄.", "Without a U, the gap in r²SCAN of a compound with moments on an open d shell can be several times too narrow."]}, "run_times": {"relaxation_and_ground_state": ["r²SCAN single point, 7 runs (12 atoms): from 5 s (75 k-points, light settings) to 30 s (200 k-points, spin-polarised) on 4 vCPUs, summing to 77 s.", "r²SCAN single point, 6 runs (24 atoms, spin-polarised): from 6 s to 10 s (both of those: 32 k-points, light settings) on 16 vCPUs (AMD EPYC), summing to 43 s.", "r²SCAN relaxation (12 atoms, 75 k-points, spin-polarised, 5 steps): 4 s on 16 vCPUs (AMD EPYC 9R45).", "r²SCAN single point with band energies, 2 runs (24 atoms, 100 k-points, spin-polarised): 16 s (bands at 22 k-points) and 19 s (bands at 43 k-points) on 16 vCPUs (AMD EPYC).", "Together these used 27 vCPU-minutes."]}}